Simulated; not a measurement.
{"formula": "Fe6AlSi", "space_group": "P4/mmm", "property": "vacancy", "of": {"defect": "Al vacancy", "charge": 0}, "method": {"name": "r²SCAN supercell, relaxed in a fixed cell", "program": "dft", "known_error": "In 25 pure metals the vacancy's energy was 0.3 eV from the measured one on average and up to 1.1 eV off; no alloy or metallic compound was checked, and of magnetic compounds only two oxides, whose O vacancies were 0.3 and 0.9 eV too high."}, "notes": ["It is in a ferromagnetic supercell of 64 atoms that repeats every 10.2 Å.", "In the compound the chemical potential of Al is at most its element's, and wherever it is lower, the vacancy costs less by as much.", "The remaining notes are on the crystal's structure and ground state.", "r²SCAN puts the magnetic metals Cr, Fe and Co too low in energy beside many of their compounds, so one that has been made can seem unstable, most of all where that element is among its competing phases.", "r²SCAN can give a metal moments that are too large, or that the real one lacks, and can choose the wrong order."], "structure": {"cell": {"a": 3.609, "c": 7.251}, "sites": [["Fe", "1a", 0, 0, 0], ["Fe", "1b", 0, 0, 0.5], ["Fe", "4i", 0, 0.5, 0.2554], ["Al", "1c", 0.5, 0.5, 0], ["Si", "1d", 0.5, 0.5, 0.5]], "relaxed_in": "r²SCAN", "starting_structure": "a guess, made by putting other elements into another crystal's structure, and relaxing or resizing it with learned potentials"}, "values": {"formation_energy_with_its_atom_put_in_its_element_eV": 2.78, "the_same_with_no_atom_moved_eV": 2.93, "element_as": "fcc Al (space group Fm-3m)", "change_of_net_moment_muB": 0.7}, "ground_state": {"method": "r²SCAN", "program": "dft", "energy_above_hull_meV_per_atom": 9, "magnetic_order": "ferromagnetic"}, "notes_on_the_results": {"notes": ["Relaxing moves the nearest atoms: 12 Fe by 0.05 Å inwards on average.", "A learned potential (PET-OMat) gave DFT its first guess, and found no other low minimum by pushing the atoms around this vacancy."]}, "run_times": {"this_property": ["The learned potential PET-OMat, relaxations of a supercell with a vacancy (63 atoms, 1 defect position): 25 s on 16 vCPUs (Intel Xeon).", "r²SCAN relaxation in a fixed cell, 2 runs (3×3×3 k-mesh, spin-polarised, 4 steps): 56 s (64 atoms) and 92 s (63 atoms) on 16 vCPUs (Intel Xeon).", "r²SCAN single point, 3 runs (spin-polarised): from 17 s (8 atoms, 1,600 k-points) to 4.2 min (63 atoms, 200 k-points) on 16 vCPUs (Intel Xeon), summing to 5.3 min.", "r²SCAN single point (8 atoms, 216 k-points, spin-polarised): 19 s on 4 vCPUs (Intel Xeon).", "Together these used 2.2 vCPU-hours.", "Its runs, timed or not, include those on the perfect crystal, but not any shared ones behind its element's energy."]}}